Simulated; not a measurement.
{"formula": "Y3CuSiSe7", "space_group": "P6_3", "property": "electric field gradients and quadrupole couplings", "method": {"name": "r²SCAN", "program": "dft", "known_error": "In our tests on 74 crystals, 83 quadrupole couplings of various elements lay typically 10% from the measured ones, and within 25% four times in five, though small ones can be far off."}, "notes": ["The gradients are for atoms at rest. Vzz is the tensor's principal value of largest size. A coupling is the size of eQVzz/h, for the isotope's tabulated quadrupole moment Q (Stone, IAEA, INDC(NDS)-0833, 2021). A site's number counts its element's sites in the structure's order.", "The remaining notes are on the crystal's structure and ground state.", "r²SCAN puts Cu's and Ag's filled d levels too high, so such a compound's gap is typically 0.6 to 1.1 eV too narrow, and can close."], "caution": "Some of these results are doubtful; see the notes after them.", "structure": {"cell": {"a": 10.311, "c": 6.033}, "sites": [["Y", "6c", 0.1344, 0.3565, 0], ["Cu", "2a", 0, 0, 0.4474], ["Si", "2b", "1/3", "2/3", 0.5906], ["Se", "2b", "1/3", "2/3", 0.2169], ["Se", "6c", 0.1002, 0.26, 0.4642], ["Se", "6c", 0.1013, 0.5784, 0.7429]], "relaxed_in": "r²SCAN", "starting_structure": "a calculated one from the Materials Project"}, "values": {"sites": {"Y": {"Vzz_1e21_V_per_m2": -5.01, "asymmetry": 0.69}, "Cu": {"Vzz_1e21_V_per_m2": 8.0, "asymmetry": 0.0, "Vzz_axis": "along c", "isotope": "63Cu", "quadrupole_coupling_size_MHz": 42.6, "highest_NQR_line_MHz": 21.3}, "Si": {"Vzz_1e21_V_per_m2": -0.67, "asymmetry": 0.0}, "Se1": {"Vzz_1e21_V_per_m2": 24.3, "asymmetry": 0.0}, "Se2": {"Vzz_1e21_V_per_m2": 4.94, "asymmetry": 0.9}, "Se3": {"Vzz_1e21_V_per_m2": 24.3, "asymmetry": 0.14}}}, "ground_state": {"method": "r²SCAN", "program": "dft", "energy_above_hull_meV_per_atom": 0, "magnetic_order": "none"}, "notes_on_the_results": {"notes": ["By Löwdin's projections, Cu's d orbitals hold 9.78 electrons, and dxy + dx²−y² − (dxz + dyz)/2 − dz² is −0.09, with z along the axis of Vzz. These counts move charge from anions to cations, so they compare only between sites with like neighbours, and to about 0.03 electron. A positive imbalance makes Vzz more positive, but uneven p orbitals, which aren't counted, often outweigh it.", "Where the asymmetry is near 1, Vzz's sign and axis say little."]}, "run_times": {"this_property": ["r²SCAN single point with electric field gradients (24 atoms, 96 k-points): 16 s on 16 vCPUs (AMD EPYC).", "r²SCAN single point (24 atoms, 96 k-points): 32 s on 16 vCPUs (AMD EPYC).", "Together these used 13 vCPU-minutes."]}}